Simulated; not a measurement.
{"formula": "Zr2B", "space_group": "C2/m", "property": "plasma frequency and Fermi velocity", "method": {"name": "r²SCAN", "program": "The DFT code and BoltzTraP2 26.3.1", "known_error": "In our tests on 28 metals, its plasma frequencies missed the measured ones by 13% in the median and were mostly too high, most of all in the magnets Fe and FeSn, at 1.7 and 2.6 times the measured."}, "notes": ["BoltzTraP2 interpolated the bands from 1453 irreducible k-points. The sums over the Fermi surface are at 300 K, without spin–orbit coupling. The plasma frequency is Drude's, unscreened. All electrons are taken to have one mean free path λ, which isn't calculated. Correlations that make electrons heavier are left out."], "caution": "The crystal's structure or ground state is in some doubt; see the notes after the results.", "structure": {"cell": {"a": 10.506, "b": 3.442, "c": 7.431, "beta": 130.24}, "sites": [["Zr", "4i", 0.077, 0, 0.3705], ["Zr", "4i", 0.3217, 0, 0.9183], ["B", "4i", 0.4002, 0, 0.3575]], "relaxed_in": "r²SCAN", "starting_structure": "a calculated one from the Alexandria database"}, "values": {"plasma_frequency_eV": 2.31, "rms_fermi_velocity_1e5_m_per_s": 3.0, "resistivity_times_mean_free_path_1e-16_ohm_m2": 29.3, "lowest_plasma_frequency_eV": 1.73, "highest_plasma_frequency_eV": 2.63, "resistivity_times_mean_free_path_along_best_axis_1e-16_ohm_m2": 23.1, "resistivity_times_mean_free_path_along_worst_axis_1e-16_ohm_m2": 48.0}, "ground_state": {"method": "r²SCAN", "program": "dft", "energy_above_hull_meV_per_atom": 88, "magnetic_order": "none"}, "notes_on_the_results": {"notes": ["The plasma frequency is 2.63 eV at 22° from the normal to the ab plane, 2.48 along b and 1.73 along [10−1], with a root mean square of 2.31. On their own k-mesh, these sums have 0.39 states per eV and atom at the Fermi level.", "The resistivity times λ is 23.1 × 10⁻¹⁶ Ω m² at 21° from [101], 26.2 along b and 48.0 at 4° from [10−1], with a harmonic mean of 29.3.", "The remaining notes are on the crystal's structure and ground state.", "Another structure of this formula, one from Alexandria in space group R-3m, lies 57 meV per atom below the crystal."]}, "run_times": {"this_property": ["r²SCAN single point with band energies (6 atoms, 450 k-points, bands at 205 k-points): 9 s on 4 vCPUs (AMD EPYC).", "r²SCAN single point with band energies, 4 runs (6 atoms, 450 k-points): from 6 s (bands at 518 k-points) to 11 s (bands at 1,453 k-points) on 16 vCPUs, summing to 33 s.", "BoltzTraP2, band interpolation and Boltzmann transport, 3 runs (6 atoms, 5 bands): from 3 s (205 irreducible k-points) to 8 s (1,453 irreducible k-points) on 4 vCPUs (AMD EPYC), summing to 15 s.", "Together these used 10 vCPU-minutes."]}}